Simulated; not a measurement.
{"formula": "La3Ni2Pt7", "space_group": "R-3m", "property": "magnetic ground state among collinear orders", "method": {"name": "r²SCAN", "program": "dft", "known_error": "On metals of V to Ni other than oxides and halides in our tests, it told rightly whether a magnet has a net moment or is an antiferromagnet in 82 of 96, made strong magnets' net moments 14% too large on average, and gave moments to 13 of 22 that have no magnetic order. Its competing phases and elements may have used any of our builds. Put on one zero, their energies agreed within 0.13 meV per atom in nine of ten, but about one magnetic run in fifty ended in another state."}, "notes": ["The moments are spins alone, and a site's is that within a sphere whose radius is about 0.4 of its atom's shortest bond.", "A label such as La1 counts that element's sites, in the structure's order.", "The values with spin–orbit coupling rest on a further run, with no atom moved and the spins started along c. All the others leave it out.", "Moments that are too large can reverse the polarisation's sign, as they do in iron.", "In our tests r²SCAN made most magnetic metals' net moments too large, a few by over half. A weak moment can be several times too large, and even a large one may not be real."], "caution": "Some of these results are doubtful; see the notes after them.", "values": {"magnetic_order": "ferromagnetic", "kind_of_order_is_decided_in_this_method": false, "net_moment_μB_per_formula_unit": 1.36, "magnetisation_T": 0.072, "site_moments_μB": {"La1": -0.04, "Ni": 0.59, "Pt2": 0.08}, "spin_polarisation_at_fermi_level_percent": -8, "with_spin_orbit": {"sizes_of_spin_moments_μB": {"Ni": 0.57}, "net_spin_moment_μB_per_formula_unit": 1.26}, "without_it_on_the_same_k_points": {"sizes_of_spin_moments_μB": {"Ni": 0.59}, "net_spin_moment_μB_per_formula_unit": 1.3}, "list_of_orders": [{"order": "parallel spins", "energy_meV_per_magnetic_atom": 0}, {"order": "spins opposed in none of the Ni–Ni pairs at 3.14 Å, none at 6.29 Å and all at 8.64 Å", "energy_meV_per_magnetic_atom": 0.9}, {"order": "spins opposed in 1/3 of the Ni–Ni pairs at 3.14 Å, 2/3 at 6.29 Å and none at 8.64 Å (0.4 μB on Ni)", "energy_meV_per_magnetic_atom": 40}, {"order": "spins opposed in 2/3 of the Ni–Ni pairs at 3.14 Å, none at 6.29 Å and all at 8.64 Å (0.4 μB on Ni)", "energy_meV_per_magnetic_atom": 44}, {"order": "spins opposed in all of the Ni–Ni pairs at 3.14 Å, all at 6.29 Å and all at 8.64 Å (0.4 μB on Ni)", "energy_meV_per_magnetic_atom": 48}]}, "structure": {"cell": {"a": 5.446, "c": 25.883}, "sites": [["La", "3a", 0, 0, 0], ["La", "6c", 0, 0, 0.1388], ["Ni", "6c", 0, 0, 0.333], ["Pt", "3b", 0, 0, 0.5], ["Pt", "18h", 0.1656, 0.8344, 0.2551]], "relaxed_in": "r²SCAN", "starting_structure": "a calculated one from the Alexandria database"}, "ground_state": {"method": "r²SCAN", "program": "dft", "energy_above_hull_meV_per_atom": 18}, "notes_on_the_results": {"notes": ["By their coarse meshes of k-points, the list's energies can be several meV off.", "The polarisation is averaged over about 0.1 eV, and is negative since it favours the minority spin.", "The magnetic order is undecided, since the lowest states are too close to rank with confidence. One of them has opposed spins and no net moment, and the values are for another.", "This is the lowest state found from ten collinear starts. The list's distances and energies, per Ni, are from rougher runs with fewer k-points, on the structure relaxed from parallel spins. With the full k-points, and relaxed only where that promised a gain, the best other state lies 3.6 meV per Ni higher. The list leaves out further states, from +46 up."]}}